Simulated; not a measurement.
{"formula": "Al8SbAs7", "space_group": "F-43m", "property": "phonon-limited carrier mobility", "of": {"carriers": "electrons"}, "method": {"name": "Iterated Boltzmann equation with all phonons and electron–phonon matrix elements in PBEsol at the structure given, dipoles and quadrupoles included, on bands that our own script fitted to HSE06's, without spin–orbit coupling", "program": "ABINIT 10.8.3, and our DFT code for HSE06's bands", "known_error": "It leaves out defects, dopants and two-phonon scattering, and in our tests on ten mobilities it gave 0.7 to 3.2 times the measured value, and typically 1.7 times."}, "notes": ["The mobility is the ordered model's. Order can split the bands' edges, and scattering by disorder is left out, so the disordered alloy's may be several times lower.", "The remaining notes are on the crystal's structure and ground state.", "The gap in r²SCAN is typically 20 to 30% too narrow, by our tests.", "With spin–orbit coupling a gap in r²SCAN is usually too narrow, so it needn't be nearer the real one than the gap without."], "caution": "Some of these results are doubtful; see the notes after them.", "structure": {"cell": {"a": 11.485}, "sites": [["Al", "16e", 0.13, 0.13, 0.13], ["Al", "16e", 0.6246, 0.6246, 0.6246], ["Sb", "4a", 0, 0, 0], ["As", "4b", 0.5, 0.5, 0.5], ["As", "24g", 0.5004, 0.25, 0.25]], "relaxed_in": "r²SCAN", "starting_structure": "an ordered model of a disordered alloy, made by putting other elements into a structure from the Materials Project or the Crystallography Open Database and relaxing it with the learned potential PET-OMat"}, "values": {"drift_mobility_300K_cm2_per_V_s": 760, "weighted_mobility_300K_cm2_per_V_s": 100, "diffusion_coefficient_300K_cm2_per_s": 20, "momentum_relaxation_time_300K_fs": 120, "acoustic_branches_share_of_resistance_to_nearest_5_percent": 5, "conductivity_mass_300K_in_electron_masses": 0.29, "density_of_states_mass_of_all_valleys_300K_in_electron_masses": 0.26, "effective_density_of_states_300K_1e19_per_cm3": 0.33, "modelled_seebeck_coefficient_at_1e18_per_cm3_300K_microvolt_per_K": -260, "modelled_highest_power_factor_300K_microwatt_per_cm_K2": 9.8, "electronic_permittivity": 8.7, "static_permittivity": 10.6, "highest_phonon_energy_meV": 48}, "ground_state": {"method": "r²SCAN", "program": "our DFT code", "energy_above_hull_meV_per_atom": 20, "magnetic_order": "none"}, "notes_on_the_results": {"notes": ["The electrons lie in one valley at Γ.", "The permittivities are PBEsol's, with its gap widened by 0.74 eV, as much as HSE06 widens it between PBEsol's edges. 1/ε∞ − 1/ε₀, together with the polar phonons' energy, sets how strongly those of long wavelength scatter. At shorter wavelengths the scattering keeps more of PBEsol's own screening.", "The Seebeck coefficient and the power factor are from a model with these carriers alone, in which the conductivity is a power of the energy, fitted to the Boltzmann equation's solution. The power factor is the highest within the doping that the model covers, at about 3 × 10¹⁸ per cm³. The model leaves out scattering by dopants, screening by their carriers, and phonon drag. In our tests on 19 samples of seven crystals, within the doping that it covers, the model gave 0.3 to 1.4 times the measured Seebeck coefficients, and typically 0.8 times. It gave 1.2 to 6 times four measured power factors. With a third as many wavevectors the power factor is 20% higher.", "With PBEsol's own bands (conductivity mass 0.26 mₑ) and electronic permittivity (10.0), the mobility would be about 1.4 times as high. With a third as many wavevectors for the carriers, the mobility is 15% higher, so a finer mesh would probably lower it further."]}, "run_times": {"this_property": ["ABINIT, PBEsol search for band valleys with its ground state (16 atoms): 4.2 min on 32 vCPUs (AMD EPYC).", "ABINIT, PBEsol DFPT electron–phonon coupling with its ground state and iterative Boltzmann mobilities (16 atoms, 2×2×2 q-mesh, k-meshes up to 46×46×46 near the band edge): 57 min on 60 vCPUs (AMD EPYC)."]}}